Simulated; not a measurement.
{"material": "GaN with Mg on 8.33% of the cation sites and Ta on 4.17% of the cation sites, stress-free", "wanted": "its permittivity, stiffness and piezoelectric constants", "series": ["GaN with 4 Mg on cation sites and 2 X on cation sites, in a cell of 48 formula units, stress-free: the element X changes", "GaN with 2n Mg on cation sites and n Ta on cation sites, in a cell of 48 formula units, stress-free: the number n changes", "GaN with 4 X on cation sites and 2 Ta on cation sites, in a cell of 48 formula units, stress-free: the element X changes"], "method": "Plane-wave PAW DFT in our DFT code, at 0 K, in a neutral periodic cell of 48 formula units, Ga42Mg4Ta2N48, with a smooth cutoff centred at 570 eV (510 in HSE06). Structures were searched with the learned potential PET-MAD, and relaxed on the forces of r²SCAN+rVV10. The cations are in one fixed quasi-random arrangement. The cell's a and c are relaxed, and it keeps its hexagonal shape. Values in r²SCAN, PBEsol, LDA and HSE06 are each relaxed again in that functional, on its own lattice. Gaps are between the last filled and the first empty level on four k-points that include Γ, after a search for lower electronic states. Optical permittivities and Born charges are by perturbation theory, on k-points that our DFT code refines. The ions' harmonic response, the stiffness and the Berry phases are by finite differences on a shifted 2×2×2 k-mesh, and in HSE06 on those four points.", "definitions": "Permittivities are relative and at fixed strain, stiffnesses are at fixed field, and piezoelectric constants are the proper ones. All are those of one domain, with no part from moving walls, hopping defects or a change of phase. Axis 3 is c, from a cation to the anion that it bonds along c, and the tensors are averaged about it. d33f = e33/C33 and e31f = e31 − e33·C13/C33 are a clamped film's, kt² = e33²/(e33² + ε₀·ε33·C33), and the sound speed is the longitudinal one at open circuit. The effective polar frequency is that at which one vibration with all the Born charges' strength would give the ions' part of the permittivity. The shifts are means along axis 3, for a field or a strain along it, and linearity is tested only there. Coordinations are Hoppe's effective ones.", "known_errors": ["Mean errors of r²SCAN+rVV10 against measurements at room temperature, with marks that were set beforehand: undoped wurtzites' stiffness, 5% on 15 values (mark 10%); undoped wurtzites' piezoelectric constants, 17% on 6 values (mark 20%); undoped wurtzites' static permittivity, 8% on 5 values (mark 15%); d33 in wurtzite alloys other than AlScN, 57% on 4 values (mark 30%), which misses; their gain in d33, 37% on 6 changes with doping (mark 50%); wurtzites' optical permittivity, 12% on 11 values (mark 10%) and 37% on 5 changes with doping (mark 50%), which misses.", "For GaN alone, the sizes were off by these amounts: static permittivity +0 to +1% (2 values); stiffness −2 to +5% (5 values); optical permittivity +1% (1 value).", "Most alloys' measured values are films' or resonators', and laboratories differ by up to about half, so that error may not all be the method's. Strained films, GaN's piezoelectric constants and hosts other than AlN, GaN and ZnO weren't checked against measurements.", "Against denser k-meshes, in three alloys, the semilocal permittivities, stiffnesses and e33 moved by 0.2% at most, and the shears' e by under 2%.", "In 8 polar cells VASP, along our DFT code's patterns of shifts, differed on average by 12.6% in the ions' part of ε33, 1.2% in e33 and 0.3% in C33.", "In 12 nitride alloys, the standard deviation between two or three quasi-random arrangements was 0 to 8% in e33, 1 to 12% in d33f and 0 to 5% in ε33."], "phases": {"wurtzite": {"static_permittivity_33": {"r²SCAN+rVV10": 10.94, "r²SCAN": 11.03, "PBEsol": 11.65, "LDA": 11.19, "HSE06": 10.7}, "static_permittivity_11": {"r²SCAN+rVV10": 9.8, "r²SCAN": 9.88, "PBEsol": 10.42, "LDA": 10.04, "HSE06": 9.55}, "optical_permittivity_33": {"r²SCAN+rVV10": 5.62, "r²SCAN": 5.61, "PBEsol": 6.14, "LDA": 5.96, "HSE06": 5.28}, "optical_permittivity_11": {"r²SCAN+rVV10": 5.44, "r²SCAN": 5.43, "PBEsol": 5.92, "LDA": 5.75, "HSE06": 5.13}, "e33_C_per_m2": {"r²SCAN+rVV10": 0.93, "r²SCAN": 0.86, "PBEsol": 0.9, "LDA": 0.97, "HSE06": 0.9}, "e31_C_per_m2": {"r²SCAN+rVV10": -0.43, "r²SCAN": -0.4, "PBEsol": -0.42, "LDA": -0.46, "HSE06": -0.4}, "e15_C_per_m2": {"r²SCAN+rVV10": -0.29, "r²SCAN": -0.26, "PBEsol": -0.28, "LDA": -0.31, "HSE06": -0.27}, "d33_pm_per_V": {"r²SCAN+rVV10": 3.6, "r²SCAN": 3.3, "PBEsol": 3.7, "LDA": 3.8, "HSE06": 3.5}, "d31_pm_per_V": {"r²SCAN+rVV10": -1.7, "r²SCAN": -1.6, "PBEsol": -1.8, "LDA": -1.8, "HSE06": -1.6}, "d15_pm_per_V": {"r²SCAN+rVV10": -3.3, "r²SCAN": -2.9, "PBEsol": -3.3, "LDA": -3.5, "HSE06": -3.0}, "d33f_pm_per_V": {"r²SCAN+rVV10": 2.63, "r²SCAN": 2.46, "PBEsol": 2.69, "LDA": 2.71, "HSE06": 2.56}, "e31f_C_per_m2": {"r²SCAN+rVV10": -0.7, "r²SCAN": -0.64, "PBEsol": -0.68, "LDA": -0.74, "HSE06": -0.66}, "thickness_coupling_kt2_percent": {"r²SCAN+rVV10": 2.5, "r²SCAN": 2.1, "PBEsol": 2.3, "LDA": 2.6, "HSE06": 2.4}, "C33_GPa": {"r²SCAN+rVV10": 355, "r²SCAN": 351, "PBEsol": 335, "LDA": 357, "HSE06": 353}, "C11_GPa": {"r²SCAN+rVV10": 335, "r²SCAN": 332, "PBEsol": 315, "LDA": 335, "HSE06": 337}, "C12_GPa": {"r²SCAN+rVV10": 132, "r²SCAN": 127, "PBEsol": 124, "LDA": 134, "HSE06": 129}, "C13_GPa": {"r²SCAN+rVV10": 102, "r²SCAN": 99, "PBEsol": 97, "LDA": 105, "HSE06": 100}, "C44_GPa": {"r²SCAN+rVV10": 89, "r²SCAN": 90, "PBEsol": 84, "LDA": 88, "HSE06": 92}, "sound_speed_along_c_km_per_s": {"r²SCAN+rVV10": 7.73, "r²SCAN": 7.7, "PBEsol": 7.52, "LDA": 7.67, "HSE06": 7.73}, "gap_eV": {"r²SCAN+rVV10": 2.3, "r²SCAN": 2.29, "PBEsol": 1.82, "LDA": 2.03, "HSE06": 3.14}, "lattice_constants_A": {"r²SCAN+rVV10": [3.203, 5.191], "r²SCAN": [3.211, 5.202], "PBEsol": [3.209, 5.202], "LDA": [3.179, 5.157], "HSE06": [3.211, 5.195]}, "what_explains_them_in_r²SCAN+rVV10": {"c_over_a": 1.621, "mean_u": 0.3778, "least_and_most_buckling_of_a_column_A": [0.58, 0.66], "volume_per_cation_site_A3": 23.06, "density_g_per_cm3": 6.089, "by_element": {"Ga": {"coordination": 4.0, "bond_A": 1.946, "bader_charge_e": 1.66, "born_charge_11_33_e": [2.66, 2.78], "shift_against_N_pm_per_MV_per_cm": 0.24, "shift_against_N_pm_per_percent_of_strain": 0.84}, "Mg": {"coordination": 4.0, "bond_A": 2.043, "bader_charge_e": 1.7, "born_charge_11_33_e": [1.9, 2.0], "shift_against_N_pm_per_MV_per_cm": 0.26, "shift_against_N_pm_per_percent_of_strain": 1.5}, "Ta": {"coordination": 3.9, "bond_A": 1.942, "bader_charge_e": 2.51, "born_charge_11_33_e": [3.54, 4.17], "shift_against_N_pm_per_MV_per_cm": 0.22, "shift_against_N_pm_per_percent_of_strain": 1.61}, "N": {"coordination": 4.0, "bond_A": 1.954, "bader_charge_e": -1.7, "born_charge_11_33_e": [-2.63, -2.78]}}, "largest_shear_stress_that_the_held_shape_leaves_GPa": 0.2, "effective_polar_frequency_11_33_per_cm": [545, 520], "ions'_part_of_the_permittivity_33": {"linear": 5.32, "between fields of ±1 MV/cm": 5.32}, "with_the_ions_clamped": {"e33_C_per_m2": -0.85, "C33_GPa": 439}, "ions'_part_of_e33_C_per_m2": {"linear": 1.78, "between strains of ±0.5%": 1.78}}}}, "changes": {"from": "GaN, stress-free", "the wurtzite phase's static permittivity along c": {"r²SCAN+rVV10": 0.4, "r²SCAN": 0.4, "PBEsol": 0.46, "LDA": 0.49, "HSE06": 0.42, "methods_agree_on_the_sign": "yes"}, "the wurtzite phase's e33, in C/m²": {"r²SCAN+rVV10": 0.14, "r²SCAN": 0.13, "PBEsol": 0.15, "LDA": 0.16, "HSE06": 0.13, "methods_agree_on_the_sign": "yes"}, "the wurtzite phase's d33 with its plane clamped, in pm/V": {"r²SCAN+rVV10": 0.67, "r²SCAN": 0.64, "PBEsol": 0.73, "LDA": 0.73, "HSE06": 0.64, "methods_agree_on_the_sign": "yes"}, "the wurtzite phase's thickness coupling kt², in %": {"r²SCAN+rVV10": 0.9, "r²SCAN": 0.7, "PBEsol": 0.8, "LDA": 0.9, "HSE06": 0.8, "methods_agree_on_the_sign": "yes"}, "the wurtzite phase's C33, in GPa": {"r²SCAN+rVV10": -49, "r²SCAN": -48, "PBEsol": -47, "LDA": -52, "HSE06": -48, "methods_agree_on_the_sign": "yes"}}, "r²SCAN+rVV10_structure_of_the_wurtzite_phase": {"cell_A": [[9.61, 0.0, 0.0], [0.0, 11.097, 0.0], [0.0, 0.0, 10.382]], "fractional_positions": {"Ga": "0.0000 0.0020 0.0005; 0.1664 0.2488 0.0001; 0.9992 0.1667 0.2500; 0.1626 0.4151 0.2523; 0.0007 0.0008 0.4991; 0.1667 0.2508 0.4973; 0.9999 0.1677 0.7489; 0.1623 0.4130 0.7518; 0.0007 0.4991 0.0016; 0.1617 0.7529 0.0031; 0.0066 0.6628 0.2516; 0.1665 0.9182 0.2525; 0.9982 0.4958 0.5006; 0.1641 0.7531 0.4935; 0.9955 0.6633 0.7497; 0.1656 0.9231 0.7522; 0.3327 0.0019 0.0004; 0.5004 0.2497 0.0003; 0.3323 0.1692 0.2517; 0.4975 0.4113 0.2547; 0.5000 0.2477 0.4990; 0.3347 0.1652 0.7490; 0.3338 0.4931 0.0057; 0.5021 0.7534 0.9975; 0.3277 0.6646 0.2539; 0.4991 0.9235 0.2531; 0.4979 0.7554 0.4957; 0.5006 0.9240 0.7509; 0.6675 0.0017 0.0002; 0.8332 0.2474 0.0005; 0.6686 0.1662 0.2503; 0.6681 0.0004 0.4997; 0.8336 0.2501 0.4996; 0.6654 0.1666 0.7483; 0.8328 0.4156 0.7494; 0.6650 0.4967 0.9950; 0.8360 0.7519 0.9949; 0.8354 0.9230 0.2519; 0.6697 0.4917 0.5047; 0.8386 0.7527 0.5011; 0.6733 0.6647 0.7495; 0.8345 0.9188 0.7502", "Mg": "0.3327 0.0024 0.4989; 0.5011 0.4123 0.7489; 0.3321 0.4972 0.4947; 0.8370 0.4119 0.2498", "Ta": "0.3320 0.6687 0.7480; 0.6670 0.6677 0.2480", "N": "0.0013 0.9989 0.1876; 0.1655 0.2495 0.1869; 0.9991 0.1652 0.4386; 0.1573 0.4138 0.4368; 0.9996 0.0005 0.6887; 0.1670 0.2495 0.6883; 0.0006 0.1663 0.9369; 0.1667 0.4161 0.9395; 0.0063 0.5044 0.1851; 0.1678 0.7513 0.1886; 0.9989 0.6648 0.4395; 0.1585 0.9147 0.4367; 0.0003 0.4994 0.6910; 0.1630 0.7513 0.6893; 0.0003 0.6670 0.9375; 0.1658 0.9165 0.9405; 0.3329 0.0005 0.1889; 0.5014 0.2482 0.1883; 0.3325 0.1746 0.4350; 0.5089 0.4133 0.4387; 0.3323 0.9976 0.6965; 0.4998 0.2407 0.6852; 0.3333 0.1670 0.9393; 0.4991 0.4163 0.9462; 0.3332 0.4995 0.1931; 0.4979 0.7506 0.1877; 0.3333 0.6746 0.4395; 0.5090 0.9154 0.4365; 0.3238 0.5077 0.6961; 0.5035 0.7504 0.6881; 0.3327 0.6667 0.9385; 0.5005 0.9170 0.9399; 0.6668 0.9977 0.1876; 0.8333 0.2405 0.1848; 0.6689 0.1644 0.4380; 0.8337 0.4155 0.4453; 0.6688 0.9981 0.6888; 0.8332 0.2490 0.6896; 0.6661 0.1658 0.9371; 0.8336 0.4161 0.9400; 0.6597 0.5065 0.1870; 0.8356 0.7507 0.1877; 0.6680 0.6658 0.4358; 0.8339 0.9161 0.4386; 0.6730 0.5044 0.6895; 0.8348 0.7521 0.6885; 0.6674 0.6678 0.9402; 0.8339 0.9173 0.9389"}}, "run_times": ["one phase's search with PET-MAD, and its r²SCAN+rVV10 relaxations in our DFT code, 2 runs (96 atoms): 96 to 139 s each on 8 vCPUs (Intel Xeon).", "r²SCAN+rVV10 relaxations and responses to fields and strains, for 1 phase, in our DFT code (96 atoms): 3,058 s on 16 vCPUs (AMD EPYC).", "the phases relaxed again in r²SCAN, in our DFT code, with steps from PET-MAD (96 atoms): 50 s on 8 vCPUs (AMD EPYC).", "r²SCAN relaxations and responses to fields and strains, for 1 phase, in our DFT code (96 atoms): 2,740 s on 16 vCPUs (Intel Xeon).", "the phases relaxed again in PBEsol, in our DFT code, with steps from PET-MAD (96 atoms): 44 s on 8 vCPUs (Intel Xeon).", "PBEsol relaxations and responses to fields and strains, for 1 phase, in our DFT code (96 atoms): 2,355 s on 16 vCPUs (AMD EPYC).", "the phases relaxed again in LDA, in our DFT code, with steps from PET-MAD (96 atoms): 51 s on 8 vCPUs (Intel Xeon).", "LDA relaxations and responses to fields and strains, for 1 phase, in our DFT code (96 atoms): 1,188 s on 16 vCPUs (AMD EPYC).", "HSE06 relaxations and responses to fields and strains, for 1 phase, in our DFT code (96 atoms): 12,104 s on 16 vCPUs (AMD EPYC)."]}